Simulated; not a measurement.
{"formula": "Lu2MgFeO6", "space_group": "P-1", "property": "effective masses", "method": {"name": "r²SCAN+U without spin–orbit coupling or phonons, as the bare bands' conductivity masses, averaged over each edge's carriers at 300 K", "program": "The DFT code and BoltzTraP2 26.3.1"}, "notes": ["A carrier's mass is the harmonic mean over directions.", "The distance to the next band is the least at one k-point, among the states within 0.1 eV of the edge.", "r²SCAN puts lutetium's filled 4f level too high, so it may form the valence top here or mix into it, where a real crystal's doesn't.", "The moments are held in their order, which a real crystal may have lost at 300 K. Another order, even of nearly the same energy, can halve or double a heavy mass.", "Values are capped at 50 mₑ. A heavier mass is only rough, and the interpolation's noise can make it far too light.", "These masses can depend strongly on the U, and with the same U two codes differed by a quarter in one of our tests. Real carriers in such a crystal may hop as small polarons, which are left out.", "The remaining notes are on the crystal's structure and ground state.", "In our tests on oxides, the gap in r²SCAN with a U missed measured ones by 0.5 eV on average, and was about as often too wide as too narrow.", "r²SCAN+U can choose the wrong magnetic order, or give one to a crystal that really has none.", "With a U, an order of the d orbitals can distort a crystal far more than it really does."], "caution": "Some of these results are doubtful; see the notes after them.", "structure": {"cell": {"a": 5.153, "b": 5.335, "c": 5.383, "alpha": 117.02, "beta": 93.3, "gamma": 117.58}, "sites": [["Lu", "2i", 0.2289, 0.4486, 0.7326], ["Mg", "1a", 0, 0, 0], ["Fe", "1f", 0.5, 0, 0.5], ["O", "2i", 0.1992, 0.0225, 0.3386], ["O", "2i", 0.244, 0.8536, 0.711], ["O", "2i", 0.303, 0.4973, 0.1637]], "relaxed_in": "r²SCAN+U (U = 2.5 eV on Fe)", "starting_structure": "a guess, made by putting other elements into a known structure and scaling its cell"}, "values": {"electron_mass_mₑ": 4.9, "electron_masses_by_direction_mₑ": {"along a": 1.8, "at 3° from c": 22, "normal to the ac plane": "over 50"}, "electron_density_of_states_mass_mₑ": 6.9, "effective_density_of_conduction_states_at_300_K_per_cm3": 4.6e+20, "distance_to_the_next_conduction_band_of_its_spin_eV": 1.14, "hole_mass_mₑ": 6.0, "hole_masses_by_direction_mₑ": {"at 5° from [011]": 2.8, "at 4° from the normal to the bc plane": 8.9, "at 4° from [01−1]": 28}, "hole_density_of_states_mass_mₑ": 11, "effective_density_of_valence_states_at_300_K_per_cm3": 8.6e+20, "distance_to_the_next_valence_band_of_its_spin_eV": 0.43}, "ground_state": {"method": "r²SCAN+U", "program": "dft", "energy_above_hull_meV_per_atom": 109, "magnetic_order": "antiferromagnetic"}, "notes_on_the_results": {"notes": ["Electrons: 1.81 mₑ along a, 22.2 at 3° from c and 87 normal to the ac plane, with a harmonic mean of 4.92. Their density-of-states mass, with all bands and valleys, is 6.92 mₑ. At the edge's own wavevector, the next band of its spin lies 1.23 eV higher. Among the states within 0.1 eV of the edge, that vertical distance falls to about 1.14 eV.", "The gap of these bands, 1.03 eV, is well under HSE06's, 2.23, but HSE06 can overstate the gaps of such compounds, so either may be the nearer.", "The magnetic cell is twice as large as the crystal's primitive cell. That folds the bands, so the next band can be the same one, brought from another wavevector.", "The remaining notes are on the crystal's structure and ground state.", "The crystal's relaxation began in space group R-3 with 10 atoms in the primitive cell, and didn't keep that symmetry."], "on_the_method": {"known_error": "We have no test on magnets or on bands as narrow as its electrons' and holes', whose masses depend strongly on the functional and the U, and whose real carriers often hop as small polarons."}}, "run_times": {"this_property": ["r²SCAN+U single point with band energies, 5 runs (20 atoms, 192 k-points, spin-polarised): from 46 s (bands at 7 k-points) to 2.4 min (bands at 320 k-points) on 16 vCPUs (Intel Xeon), summing to 7.3 min.", "BoltzTraP2, band interpolation and Boltzmann transport (20 atoms, 4 bands, 400 irreducible k-points): 5 s on 4 vCPUs (AMD EPYC).", "Together these used 2.0 vCPU-hours."]}}